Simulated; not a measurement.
{"formula": "Mg7In2Al2", "space_group": "C2/m", "property": "optical response and colour of a metal", "method": {"name": "r²SCAN", "program": "dft", "known_error": "In our tests on 21 metals, its reflectance near 633 nm missed the measured one by 4 percentage points in the median, but by 19 to 28 in copper, TiN and AuAl₂, and in an earlier test by 38 in VN."}, "notes": ["The spectrum is that of independent particles, without local fields or spin–orbit coupling. The free electrons' damping isn't calculated, but taken as 0.1 eV. The transitions between bands are smeared by 0.1 eV, and their lifetimes, which would smooth peaks and dips, are left out.", "A reflectance is a flat surface's at normal incidence, and the colour is that of its mirror reflection in daylight. They and ε are means over polarisations. The film is free-standing and has that mean ε, and the sunlight is AM1.5G. The sphere is far smaller than the wavelength, and a value for a range is a mean over photon energy.", "The lowest plasmon is taken as the first energy at which ε₁ rises through zero with an ε₂ under 2, or under 5 if that zero is sharp. The strongest peak of energy loss can lie far higher. Over 8 eV ε₁ often grazes zero, so the plasmon can be many eV wide, and another zero could have counted. Its energy hasn't been tested against measurement."], "values": {"unscreened_plasma_energy_of_free_electrons_eV": 6.11, "least_unscreened_plasma_energy_over_polarisations_eV": 5.64, "polarisation_of_plasmon_and_onset": "in the direction in which the crystal conducts best", "lowest_plasmon_eV": 11.74, "interband_onset_eV": null, "reflectance_percent": {"450 nm": 87, "550 nm": 87, "633 nm": 87, "650 nm": 87}, "permittivity_at_633_nm": {"ε1": -35, "ε2": 17}, "interband_ε2": {"0.5 eV": 180, "0.75 eV": 121, "1 eV": 81, "1.25 eV": 56, "1.5 eV": 34, "2 eV": 15, "3 eV": 4.9, "5 eV": 1.0}, "plasmonic_quality_−ε1/ε2_at_633_nm": 2.1, "colour_CIELAB": {"L*": 95, "a*": 0, "b*": 0, "C*": 0}, "sunlight_absorbed_by_an_opaque_piece_percent": 14, "daylight_through_a_10_nm_film_percent": 17, "width_of_hyperbolic_range_eV": 0.0, "absorption_of_a_small_sphere_in_water_um2_per_um3": {"400 to 700 nm": 5.4, "700 to 1350 nm": 1.4}, "mean_interband_ε2_from_800_to_2500_nm": 88}, "structure": {"cell": {"a": 7.568, "b": 8.335, "c": 7.928, "beta": 103.86}, "sites": [["Mg", "2a", 0, 0, 0], ["Mg", "4i", 0.1419, 0, 0.4061], ["Mg", "8j", 0.2407, 0.3161, 0.2107], ["In", "4i", 0.3922, 0, 0.151], ["Al", "4h", 0, 0.3274, 0.5]], "relaxed_in": "r²SCAN", "starting_structure": "a calculated one from the Alexandria database"}, "ground_state": {"method": "r²SCAN", "program": "dft", "energy_above_hull_meV_per_atom": 102, "magnetic_order": "none"}, "notes_on_the_results": {"notes": ["The free electrons' plasma energy is 6.11 eV (6.8 perpendicular to the ab plane, 5.8 along a and 5.6 along b). The plasmon is given for light polarised in the direction in which the crystal conducts best. With the transitions between bands, the lowest plasmon lies at 11.74 eV, where that polarisation's ε₁ rises through zero and ε₂, with the free electrons' part, is 0.06.", "For light polarised in the direction in which the crystal conducts best, the ε₂ of the transitions between bands is already over 1 at 0.3 eV, the lowest energy that is looked at, so no onset is given. But it falls under 1 higher up. Counting only energies below 5 eV, it stays there longest from 4.29 eV, and that stretch lasts up to 19 eV, as far as is looked. A clear window, in which it stays under 1 just above the plasmon, is looked for only where the plasmon lies under 5 eV.", "At 633 nm, depending on the polarisation, the reflectance runs from 85 to 91%, a contrast of 6 points.", "The absorption of a small sphere of it in water has no strong, clear peak between 0.5 and 5 eV, but rises to 137 μm² per μm³ by 5 eV. The sphere's plasmon needs ε₁ near −3.5 and a small ε₂."]}, "run_times": {"this_property": ["r²SCAN single point with independent-particle optics (11 atoms, 294 k-points, 147-point k-mesh for the optics, 121 bands, k·p interpolation between the k-points): 44 s on 16 vCPUs (AMD EPYC)."]}}